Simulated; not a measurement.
{"formula": "SrLa3NiCoO8", "space_group": "Pm", "property": "infrared spectrum", "method": {"name": "r²SCAN+U (U = 2.4 eV on Ni and 2.3 eV on Co), from the harmonic vibrations at Γ and the Born charges, with those charges from Berry phases, and with the electronic permittivity in HSE06", "program": "dft", "known_error": "In our tests of r²SCAN on 200 measured infrared and Raman lines of 41 crystals, half of the frequencies were within 1.6% and nine in ten within 7%, soft ones worst, but no intensity was compared with a measurement; none of those tests was on a magnet."}, "notes": ["In our tests HSE06's electronic permittivity was 5% below the measured one in MnO, and 7 to 25% below PBEsol+U's in four oxides.", "By symmetry, the optical modes are 24A′ + 15A″, seen in both Raman and infrared spectra.", "Only a few kinds of bond are examined in naming a mode's motion, so it may also stretch others.", "The lines are at their harmonic, transverse frequencies, and a negative one is imaginary. Stability away from Γ wasn't calculated. Intensities are areas, averaged over directions and for a mole of the formula as it's written. A relative one has the largest as 100. Brackets give the direction of the field that is absorbed. Only the main shares of the kinetic energy are given.", "The remaining notes are on the crystal's structure and ground state.", "In our tests on oxides, the gap in r²SCAN with a U missed measured ones by 0.5 eV on average, and was about as often too wide as too narrow.", "r²SCAN+U can choose the wrong magnetic order, or give one to a crystal that really has none.", "With a U, an order of the d orbitals can distort a crystal far more than it really does."], "caution": "Some of these results are doubtful; see the notes after them.", "values": {"infrared_active_lines": 39, "strongest_line_cm-1": null, "as_calculated_for_the_unstable_structure": {"strongest_line_cm-1": 250, "its_intensity_km_per_mol": 3792, "total_intensity_km_per_mol": 11424, "highest_polar_longitudinal_frequency_cm-1": 732, "lines": [{"frequency_cm-1": -47, "symmetry": "A″ (∥ b)", "relative_intensity": 1, "raman_active": true, "kinetic_energy": "O 72%, La 27%"}, {"frequency_cm-1": 81, "symmetry": "A′ (⊥ b)", "relative_intensity": 1, "raman_active": true, "kinetic_energy": "La 72%, O 23%"}, {"frequency_cm-1": 82, "symmetry": "A′ (⊥ b)", "relative_intensity": 5, "raman_active": true, "kinetic_energy": "La 74%, O 25%"}, {"frequency_cm-1": 85, "symmetry": "A″ (∥ b)", "relative_intensity": 0, "raman_active": true, "kinetic_energy": "La 85%"}, {"frequency_cm-1": 109, "symmetry": "A′ (⊥ b)", "relative_intensity": 17, "raman_active": true, "kinetic_energy": "La 41%, O 38%, Sr 18%"}, {"frequency_cm-1": 114, "symmetry": "A″ (∥ b)", "relative_intensity": 18, "raman_active": true, "kinetic_energy": "La 49%, O 32%"}, {"frequency_cm-1": 131, "symmetry": "A′ (⊥ b)", "relative_intensity": 0, "raman_active": true, "kinetic_energy": "La 81%"}, {"frequency_cm-1": 144, "symmetry": "A″ (∥ b)", "relative_intensity": 4, "raman_active": true, "kinetic_energy": "Sr 43%, O 39%, La 16%"}, {"frequency_cm-1": 145, "symmetry": "A″ (∥ b)", "relative_intensity": 9, "raman_active": true, "kinetic_energy": "O 69%, Sr 25%"}, {"frequency_cm-1": 146, "symmetry": "A′ (⊥ b)", "relative_intensity": 16, "raman_active": true, "kinetic_energy": "Sr 64%, O 25%"}, {"frequency_cm-1": 153, "symmetry": "A″ (∥ b)", "relative_intensity": 7, "raman_active": true, "kinetic_energy": "O 49%, La 45%"}, {"frequency_cm-1": 159, "symmetry": "A′ (⊥ b)", "relative_intensity": 0, "raman_active": true, "kinetic_energy": "La 60%, Sr 16%"}, {"frequency_cm-1": 172, "symmetry": "A′ (⊥ b)", "relative_intensity": 0, "raman_active": true, "kinetic_energy": "Sr 34%, Ni 31%, Co 22%"}, {"frequency_cm-1": 185, "symmetry": "A′ (⊥ b)", "relative_intensity": 0, "raman_active": true, "kinetic_energy": "O 55%, Ni 23%, La 20%"}, {"frequency_cm-1": 202, "symmetry": "A′ (⊥ b)", "relative_intensity": 0, "raman_active": true, "kinetic_energy": "Co 50%, Ni 39%"}, {"frequency_cm-1": 211, "symmetry": "A′ (⊥ b)", "relative_intensity": 0, "raman_active": true, "kinetic_energy": "O 68%, La 18%"}, {"frequency_cm-1": 218, "symmetry": "A″ (∥ b)", "relative_intensity": 3, "raman_active": true, "kinetic_energy": "O 63%, Co 18%"}, {"frequency_cm-1": 222, "symmetry": "A′ (⊥ b)", "relative_intensity": 0, "raman_active": true, "kinetic_energy": "La 76%, Sr 21%"}, {"frequency_cm-1": 230, "symmetry": "A″ (∥ b)", "relative_intensity": 0, "raman_active": true, "kinetic_energy": "O 94%"}, {"frequency_cm-1": 234, "symmetry": "A′ (⊥ b)", "relative_intensity": 2, "raman_active": true, "kinetic_energy": "O 80%"}, {"frequency_cm-1": 243, "symmetry": "A′ (⊥ b)", "relative_intensity": 1, "raman_active": true, "kinetic_energy": "O 95%"}, {"frequency_cm-1": 250, "symmetry": "A′ (⊥ b)", "relative_intensity": 100, "raman_active": true, "kinetic_energy": "O 82%"}, {"frequency_cm-1": 261, "symmetry": "A″ (∥ b)", "relative_intensity": 0, "raman_active": true, "kinetic_energy": "O 98%"}, {"frequency_cm-1": 286, "symmetry": "A″ (∥ b)", "relative_intensity": 0, "raman_active": true, "kinetic_energy": "O 80%"}, {"frequency_cm-1": 301, "symmetry": "A″ (∥ b)", "relative_intensity": 0, "raman_active": true, "kinetic_energy": "O 95%"}, {"frequency_cm-1": 329, "symmetry": "A′ (⊥ b)", "relative_intensity": 0, "raman_active": true, "kinetic_energy": "O 95%"}, {"frequency_cm-1": 342, "symmetry": "A′ (⊥ b)", "relative_intensity": 17, "raman_active": true, "kinetic_energy": "O 52%, Ni 43%"}, {"frequency_cm-1": 346, "symmetry": "A″ (∥ b)", "relative_intensity": 16, "raman_active": true, "kinetic_energy": "O 56%, Ni 41%"}, {"frequency_cm-1": 357, "symmetry": "A′ (⊥ b)", "relative_intensity": 1, "raman_active": true, "kinetic_energy": "O 96%"}, {"frequency_cm-1": 385, "symmetry": "A′ (⊥ b)", "relative_intensity": 0, "raman_active": true, "kinetic_energy": "O 98%", "motion": "stretches Ni–O"}, {"frequency_cm-1": 393, "symmetry": "A′ (⊥ b)", "relative_intensity": 8, "raman_active": true, "kinetic_energy": "Co 48%, O 40%"}, {"frequency_cm-1": 394, "symmetry": "A″ (∥ b)", "relative_intensity": 5, "raman_active": true, "kinetic_energy": "O 43%, Co 42%"}, {"frequency_cm-1": 430, "symmetry": "A′ (⊥ b)", "relative_intensity": 0, "raman_active": true, "kinetic_energy": "O 99%", "motion": "stretches Ni–O"}, {"frequency_cm-1": 484, "symmetry": "A′ (⊥ b)", "relative_intensity": 6, "raman_active": true, "kinetic_energy": "O 99%"}, {"frequency_cm-1": 492, "symmetry": "A′ (⊥ b)", "relative_intensity": 2, "raman_active": true, "kinetic_energy": "O 99%"}, {"frequency_cm-1": 548, "symmetry": "A″ (∥ b)", "relative_intensity": 0, "raman_active": true, "kinetic_energy": "O 100%", "motion": "stretches Ni–O and Co–O"}, {"frequency_cm-1": 651, "symmetry": "A′ (⊥ b)", "relative_intensity": 0, "raman_active": true, "kinetic_energy": "O 100%", "motion": "stretches Co–O and Ni–O"}, {"frequency_cm-1": 677, "symmetry": "A′ (⊥ b)", "relative_intensity": 29, "raman_active": true, "kinetic_energy": "O 84%", "motion": "stretches Co–O and Ni–O"}, {"frequency_cm-1": 680, "symmetry": "A″ (∥ b)", "relative_intensity": 26, "raman_active": true, "kinetic_energy": "O 84%", "motion": "stretches Co–O and Ni–O"}]}}, "structure": {"cell": {"a": 5.394, "b": 5.398, "c": 6.941, "beta": 112.86}, "sites": [["Sr", "1a", 0, 0, 0], ["La", "1a", 0.2801, 0, 0.5612], ["La", "1b", 0.5093, 0.5, 0.0075], ["La", "1b", 0.7798, 0.5, 0.5658], ["Ni", "1a", 0.6381, 0, 0.2787], ["Co", "1b", 0.1374, 0.5, 0.2766], ["O", "1a", 0.4677, 0, 0.9359], ["O", "1a", 0.8035, 0, 0.6129], ["O", "1b", 0.3229, 0.5, 0.6452], ["O", "1b", 0.9531, 0.5, 0.9286], ["O", "2c", 0.3893, 0.2593, 0.2878], ["O", "2c", 0.8997, 0.2577, 0.2916]], "relaxed_in": "r²SCAN+U (U = 2.4 eV on Ni and 2.3 eV on Co)", "starting_structure": "a calculated one from the Materials Project"}, "ground_state": {"method": "r²SCAN+U", "program": "dft", "energy_above_hull_meV_per_atom": 0, "magnetic_order": "antiferromagnetic"}, "notes_on_the_results": {"notes": ["No line or strength counts as a value, since the structure is unstable.", "The Born charges, as means over directions and each element's atoms, are 2.50 for Sr, 4.17 for La, 2.09 for Ni, 2.79 for Co and −2.49 for O. A line's dipole needn't follow from the mean Born charges, since their principal values run from 2.14 to 3.35 for Co and from −3.64 to −1.73 for O.", "An imaginary frequency means that in r²SCAN+U the crystal would distort along that vibration. Moving the atoms along the vibration at 47i cm⁻¹ would lower the space group to P1.", "The remaining notes are on the crystal's structure and ground state.", "The crystal's relaxation began in space group Amm2 with 14 atoms in the primitive cell, and didn't keep that symmetry."]}, "run_times": {"this_property": ["r²SCAN+U finite-difference Γ-point phonons with their ground state (28 atoms, 60 k-points, spin-polarised): 19 min on 16 vCPUs (AMD EPYC).", "r²SCAN+U single point with Berry-phase polarisation, 53 runs (28 atoms, 147 k-points, spin-polarised): 46 s to 7.8 min each on 16 vCPUs, summing to 3.3 h.", "HSE06 single point (28 atoms, 24 k-points, spin-polarised): 39 min on 16 vCPUs (Intel Xeon).", "HSE06 DFPT permittivity and Born charges with their ground state (28 atoms, 24 k-points, further k-points of its own for the field's response, spin-polarised): 48 min on 32 vCPUs (Intel Xeon).", "Together these used 95 vCPU-hours."]}}